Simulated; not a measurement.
{"formula": "CaBi2O4", "space_group": "R3m", "property": "effective masses", "method": {"name": "r²SCAN without spin–orbit coupling or phonons, as the bare bands' conductivity masses, averaged over each edge's carriers at 300 K", "program": "The DFT code and BoltzTraP2 26.3.1", "known_error": "Without spin–orbit coupling, masses in compounds of Tl, Pb, Bi, Po or At can be far off, and in our tests on two lead chalcogenides were about four times the measured ones or more."}, "notes": ["A carrier's mass is the harmonic mean over directions.", "The distance to the next band is the least at one k-point, among the states within 0.1 eV of the edge.", "Spin–orbit coupling on its heavy atoms can change the masses markedly.", "Coordinates of k are in the reciprocal axes of the conventional cell.", "The remaining notes are on the crystal's structure and ground state.", "The gap in r²SCAN is typically 20 to 30% too narrow, by our tests.", "With spin–orbit coupling a gap in r²SCAN is usually too narrow, so it needn't be nearer the real one than the gap without."], "values": {"electron_mass_mₑ": 0.65, "electron_masses_by_direction_mₑ": {"in the ab plane": 0.52, "along c": 1.3}, "electron_density_of_states_mass_mₑ": 0.67, "effective_density_of_conduction_states_at_300_K_per_cm3": 1.4e+19, "conduction_bottom_at": "Γ", "distance_to_the_next_conduction_band_eV": 0.9, "hole_mass_mₑ": 2.5, "hole_masses_by_direction_mₑ": {"in the ab plane": 1.9, "along c": 6.8}, "hole_density_of_states_mass_mₑ": 8.5, "effective_density_of_valence_states_at_300_K_per_cm3": 6.2e+20, "valence_top_at": "near k = (0.38, 0.24, 0.5)", "distance_to_the_next_valence_band_eV": 0.32}, "structure": {"cell": {"a": 7.008, "c": 17.048}, "sites": [["Ca", "3a", 0, 0, 0], ["Ca", "3a", 0, 0, 0.3758], ["Bi", "3a", 0, 0, 0.6188], ["Bi", "9b", 0.1683, 0.8317, 0.8306], ["O", "3a", 0, 0, 0.2381], ["O", "3a", 0, 0, 0.7474], ["O", "9b", 0.1536, 0.8464, 0.0891], ["O", "9b", 0.1787, 0.8213, 0.5831]], "relaxed_in": "r²SCAN", "starting_structure": "a calculated one from the Materials Project"}, "ground_state": {"method": "r²SCAN", "program": "dft", "energy_above_hull_meV_per_atom": 148, "magnetic_order": "none"}, "notes_on_the_results": {"notes": ["The remaining notes are on the crystal's structure and ground state.", "The crystal lies 148 meV per atom above another structure of this formula, one from the Materials Project in space group C2/c."]}, "run_times": {"this_property": ["r²SCAN single point with band energies, 2 runs (14 atoms, 50 k-points): 10 s (bands at 1 k-point) and 20 s (bands at 32 k-points) on 4 vCPUs (AMD EPYC).", "r²SCAN single point with band energies, 4 runs (14 atoms, 50 k-points): from 21 s (bands at 194 k-points) to 49 s (bands at 320 k-points) on 16 vCPUs (AMD EPYC), summing to 2.2 min.", "BoltzTraP2, band interpolation and Boltzmann transport (14 atoms, 3 bands, 441 irreducible k-points): 4 s on 4 vCPUs (AMD EPYC).", "Together these used 38 vCPU-minutes."]}}